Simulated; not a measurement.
{"formula": "Rb3Y2NpTe6", "space_group": "C2/m", "property": "effective masses", "method": {"name": "r²SCAN+rVV10 without spin–orbit coupling or phonons, as the bare bands' conductivity masses, averaged over each edge's carriers at 300 K", "program": "The DFT code and BoltzTraP2 26.3.1", "known_error": "We have no test on magnets or on f bands, whose masses depend strongly on the functional."}, "notes": ["A carrier's mass is the harmonic mean over directions.", "The distance to the next band is the least at one k-point, among the states within 0.1 eV of the edge.", "A density-of-states mass is that of one band with both spins which would hold as many carriers.", "The moments are held in their order, which a real crystal may have lost at 300 K. Another order, even of nearly the same energy, can halve or double a heavy mass.", "In reality an actinide's 5f bands are much changed by spin–orbit coupling and by correlation, which are left out, so the figures for any edge that is made of them are only a rough guide.", "Coordinates of k are in the reciprocal axes of the conventional cell.", "The remaining notes are on the crystal's structure and ground state.", "A partly filled 5f shell has several states in r²SCAN, and a calculation can end in one that is up to 0.1 eV per atom above the lowest, with another gap and another ranking of the magnetic orders.", "The ground state's moments on neptunium are the spins alone, without the orbital moments that spin–orbit coupling brings. The real moments on neptunium, and their order, may be quite different, or they may vanish.", "With moments on an open 5f shell, the gap in r²SCAN+rVV10 was typically one to two thirds of HSE06's in our tests, both without spin–orbit coupling, which may narrow them.", "With spin–orbit coupling a gap in r²SCAN+rVV10 is usually too narrow, so it needn't be nearer the real one than the gap without.", "r²SCAN+rVV10 can choose the wrong magnetic order, or give one to a crystal that really has none."], "caution": "Some of these results are doubtful; see the notes after them.", "values": {"electron_mass_mₑ": 0.52, "electron_masses_by_direction_mₑ": {"at 2° from a": 0.41, "along b": 0.51, "at 2° from the normal to the ab plane": 0.76}, "electron_density_of_states_mass_mₑ": 0.91, "effective_density_of_conduction_states_at_300_K_per_cm3": 2.2e+19, "conduction_bottom_at": "zone-boundary point k = (0.5, 0.5, −0.5)", "distance_to_the_next_conduction_band_of_its_spin_eV": 0.13, "distance_to_the_conduction_bottom_of_the_other_spin_eV": 0.15, "hole_mass_mₑ": 0.9, "hole_masses_by_direction_mₑ": {"at 4° from a": 0.5, "along b": 0.96, "at 4° from the normal to the ab plane": 3.4}, "hole_density_of_states_mass_mₑ": 0.6, "effective_density_of_valence_states_at_300_K_per_cm3": 1.2e+19, "valence_top_at": "Γ", "distance_to_the_next_valence_band_of_its_spin_eV": 0.21, "distance_to_the_valence_top_of_the_other_spin_eV": 0.64}, "structure": {"cell": {"a": 7.859, "b": 13.571, "c": 8.826, "beta": 107.15}, "sites": [["Rb", "2a", 0, 0, 0], ["Rb", "4g", 0, 0.3352, 0], ["Y", "4h", 0, 0.1667, 0.5], ["Np", "2d", 0, 0.5, 0.5], ["Te", "4i", 0.2277, 0, 0.7028], ["Te", "8j", 0.2383, 0.3305, 0.7039]], "relaxed_in": "r²SCAN+rVV10", "starting_structure": "a calculated one from the Alexandria database"}, "ground_state": {"method": "r²SCAN+rVV10", "program": "dft", "energy_above_hull_meV_per_atom": 2, "magnetic_order": "ferromagnetic", "kind_of_order_is_decided_in_this_method": false}, "notes_on_the_results": {"notes": ["HSE06 puts the conduction bottom at zone-boundary point k = (0, 1, 0), so the electrons' masses may differ from these.", "The remaining notes are on the crystal's structure and ground state.", "The magnetic order is undecided, since the lowest states are too close to rank with confidence.", "The gap depends on the order: in r²SCAN+rVV10 and on the same k-points, another state, with opposed spins and no net moment, has a gap that is 0.10 eV wider.", "The magnetic order is in doubt, since the runs that ranked the orders may have filled the orbitals differently."]}, "run_times": {"this_property": ["r²SCAN+rVV10 single point with band energies, 6 runs (12 atoms, 100 k-points, spin-polarised): from 2.7 min (bands at 42 k-points) to 7.3 min (bands at 320 k-points) on 16 vCPUs (Intel Xeon), summing to 30 min.", "BoltzTraP2, band interpolation and Boltzmann transport (12 atoms, 10 bands, 804 irreducible k-points): 30 s on 4 vCPUs (AMD EPYC).", "Together these used 8.1 vCPU-hours."]}}